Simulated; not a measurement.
{"subject": "Diffusion of one Pd adatom on graphene", "series": ["Adatoms on graphene, in which the adatom changes", "Pd adatoms on free-standing monolayers, in which the monolayer changes"], "substrate": "The cell has C₅₀ and one adatom, in 12.27 × 12.27 Å at 60°, and is 15.5 Å high. The sheet is free-standing, with no atom held, and its unstrained r²SCAN+rVV10 lattice constant is 2.455 Å. The clean slab was relaxed in each semilocal method, also from one random shake, which found nothing lower by over 0.02 eV.", "method": {"r²SCAN+rVV10": "Plane-wave PAW in the DFT code, with a cutoff of 450 eV (the middle of a smooth one), 4 × 4 k-points centred on Γ, Gaussian smearing of 0.05 eV extrapolated to zero, and a dipole correction. Spin is collinear, with a free moment. Each site and saddle is converged to 0.03 eV/Å on DFT's own forces, and each saddle's DFT curvature along its path is negative or nearly zero, unless a doubt says otherwise. Forces had an SCF tolerance of 1e-6 eV an atom, which is looser than the default. Each energy had the default, and the program's search for lower electronic states.", "rev-vdW-DF2": "Converged in the same way at its own lattice constant (+0.4%), with a cutoff of 420 eV. Its points began at r²SCAN+rVV10's, and it had no search of its own for other sites or paths.", "PBEsol": "Converged in the same way at its own lattice constant (+0.2%), with a cutoff of 420 eV. Its points began at r²SCAN+rVV10's, and it had no search of its own for other sites or paths.", "search": "The learned potential PET-MAD-S v1.6.0, corrected to this case's 9 r²SCAN+rVV10 points, proposed the structures. From 4 unlike places it found 1 site and traced 1 path between sites. Exchange with the surface's atoms isn't covered. Every energy here is DFT's, but which sites a saddle joins, and the stability of each point in other directions, rest on that corrected potential.", "left_out": "The energies have no zero-point or thermal part, and no spin–orbit coupling. The cell is neutral, and the surface has no defects but those named."}, "known_errors": ["Against 87 measured barriers on flat faces, mostly of metals, r²SCAN+rVV10's median error is 26% (0.08 eV), more often too high than too low, which misses our mark of 20%. Between cases that share an adatom or a substrate and differ by over 0.1 eV, it has the right order in 169 of 186 pairs, with a mean error of 47% of the mean difference. The measurements have errors too, and those of different laboratories sometimes differ severalfold. Only 9 of them aren't on metals (Ge(001), Si(001), TiO2(110), graphene), and there the median error is 31% (0.09 eV), or 26% in PBEsol.", "Against 26 measured adsorption energies of metal atoms, nearly all on metals, r²SCAN+rVV10's median error is 26% (0.53 eV; always guessing the measured median gives 15%), and it binds too strongly in 21. That misses our mark of 10%.", "A harder search from other starts, begun on another potential, was made for 10 random cases of this sort. It changed 1 of 8 barriers by over 0.03 eV (+0.03 eV), and 1 more had a value in only one of the searches. Rearranged structures are only met by chance, and it met one over 0.1 eV below the usual search's lowest in none of those cases. In one its lowest site was 0.4 eV (15%) higher.", "In 5 random cases on sheets, a wider cell changed barriers by a mean of 0.01 eV (2% of their mean size) and at most 0.02 eV, and adsorption energies by a mean of 0.03 eV (1% of their mean size) and at most 0.08 eV. In 1 case the larger cell gave no barrier."], "meanings": "An adsorption energy is from the clean slab and the free atom, and is negative where the atom binds. A barrier for hopping is the highest saddle on the lowest route that was found from the adatom's lowest site to a copy of it, less that site's energy. A structure counts as rearranged, and not as a site, if an atom of the slab has left its place, or if the adatom lies over 2 Å below where it would touch the slab from above (by covalent radii).", "energies_eV": {"barrier for hopping, in the easiest direction": {"r²SCAN+rVV10": 0.036, "rev-vdW-DF2": 0.036, "PBEsol": 0.043}, "adsorption energy": {"r²SCAN+rVV10": -1.513, "rev-vdW-DF2": -1.32, "PBEsol": -1.537}}, "agreement_between_methods": ["The barrier for hopping spans 0.007 eV among these 3 methods, or 18% of their mean size.", "The adsorption energy spans 0.217 eV among these 3 methods, or 15% of their mean size.", "They agree on the sign of each energy that more than one of them gives."], "rates_per_second": {"about": "At 25, 100, 250 and 400 °C, for crossing one copy of that saddle from the site that its barrier counts from, by transition-state theory with no tunnelling or recrossing. Every method takes r²SCAN+rVV10's prefactors, which treat the adatom alone, on a held slab, as a quantum harmonic oscillator. The prefactors haven't been checked against measurements, and an error of 0.1 eV in a barrier changes a rate 49-fold at 25 °C and 5.6-fold at 400 °C.", "hopping, in the easiest direction": {"prefactor": "1.9e12, 1.9e12, 1.9e12, 1.9e12 (from vibrations of 1.0, 1.2 and 4.9 THz at the site, and 0.7 and 4.9 THz across the saddle)", "note": "The barrier is under 3 kT from 25 °C in r²SCAN+rVV10, rev-vdW-DF2 and PBEsol. The motion is then no longer by separate hops, and the rate is only a scale.", "r²SCAN+rVV10": "4.7e11, 6.2e11, 8.6e11, 1.0e12", "rev-vdW-DF2": "4.7e11, 6.2e11, 8.6e11, 1.0e12", "PBEsol": "3.6e11, 5.0e11, 7.4e11, 9.1e11", "fastest_over_slowest": "1.3, 1.2, 1.2, 1.1"}}, "routes_in_r²SCAN+rVV10": {"barrier for hopping, in the easiest direction": "Routes of this height span the whole plane. On the corrected potential one of them has 2 moves, of 1.2 and 1.2 Å, and advances by (1.2, 2.1) Å."}, "sites_and_saddles_in_r²SCAN+rVV10": {"lowest site": {"place": "a bond's middle", "nearest_neighbours_A": "2 C at 2.16", "height_over_the_clean_slab's_outermost_atom_A": 2.18, "most_displaced_atom_of_the_slab": "C, by 0.14 Å", "adatom's_Bader_charge_e": 0.19, "adatom's_Hirshfeld_moment_muB": 0.0, "change_in_the_work_function_eV": -0.47, "atoms_around_the_adatom_A": "Pd 0.00 0.00 0.00; C -0.62 0.36 -2.04; C 0.63 -0.36 -2.04; C -1.85 -0.36 -2.11; C -0.61 1.79 -2.11; C 0.62 -1.79 -2.11; C 1.86 0.36 -2.11; C -1.84 -1.78 -2.17; C -0.61 -2.49 -2.17; C 0.62 2.49 -2.17; C 1.85 1.78 -2.17; C -3.07 0.35 -2.15; C -1.84 2.49 -2.15; C 1.85 -2.48 -2.15; C 3.08 -0.35 -2.15; C -3.07 1.77 -2.16; C 3.07 -1.77 -2.16"}, "saddle of the hop": {"energy_over_the_lowest_site_eV": 0.036, "place": "the site above C", "nearest_neighbours_A": "1 C at 2.07", "height_over_the_clean_slab's_outermost_atom_A": 2.17, "most_displaced_atom_of_the_slab": "C, by 0.10 Å", "adatom's_Bader_charge_e": 0.19, "adatom's_Hirshfeld_moment_muB": 0.0, "change_in_the_work_function_eV": -0.46, "adatom's_rough_share_of_the_motion_along_the_path": 0.9, "atoms_around_the_adatom_A": "Pd 0.00 0.00 0.00; C 0.13 0.07 -2.07; C -1.11 0.79 -2.09; C 0.13 -1.36 -2.09; C 1.37 0.79 -2.11; C -2.34 0.07 -2.15; C -1.11 -2.06 -2.15; C -1.10 2.20 -2.14; C 1.36 -2.06 -2.14; C 1.36 2.20 -2.16; C 2.59 0.07 -2.16; C -2.33 -1.35 -2.17; C 0.13 2.91 -2.17; C 2.58 -1.35 -2.17"}}, "clean_surface": {"work_function_eV": {"r²SCAN+rVV10": 4.27, "rev-vdW-DF2": 4.4, "PBEsol": 4.31}}, "free_atom": {"moment_muB": {"r²SCAN+rVV10": 0.0, "rev-vdW-DF2": 0.0, "PBEsol": 0.0}}, "run_times": ["r²SCAN+rVV10 scan of a sheet's lattice constant in the DFT code (2 atoms): 6 s on 8 vCPUs (AMD EPYC).", "r²SCAN+rVV10 relaxation of a clean slab (50 atoms): 67 s on 16 vCPUs (AMD EPYC).", "search for sites and paths on the learned potential PET-MAD-S v1.6.0 (51 atoms): 64 s on 8 vCPUs (AMD EPYC).", "r²SCAN+rVV10 single points that steer the search in the DFT code, 2 runs (51 atoms): 234 to 239 s each on 16 vCPUs (AMD EPYC 9755, Intel Xeon).", "search for sites and paths on the learned potential PET-MAD-S v1.6.0, corrected to the DFT points so far, 2 runs (51 atoms): 98 to 134 s each on 8 vCPUs (AMD EPYC).", "r²SCAN+rVV10 points that settle a minimum, and its search for lower states, in the DFT code (51 atoms): 154 s on 16 vCPUs (AMD EPYC).", "r²SCAN+rVV10 points that settle a saddle, and its search for lower states, in the DFT code (51 atoms): 381 s on 16 vCPUs (Intel Xeon 6975P-C).", "r²SCAN+rVV10 single point of a clean slab, with the search for lower states, in the DFT code (50 atoms): 53 s on 16 vCPUs (AMD EPYC).", "r²SCAN+rVV10 states of a free atom in the DFT code (1 atoms): 108 s on 8 vCPUs (AMD EPYC).", "r²SCAN+rVV10 single points for the adatom's vibrations in the DFT code, 2 runs (51 atoms): 114 to 148 s each on 16 vCPUs (Intel Xeon, Intel Xeon 6975P-C).", "rev-vdW-DF2 scan of a sheet's lattice constant in the DFT code (2 atoms): 8 s on 8 vCPUs (AMD EPYC).", "rev-vdW-DF2 relaxation of a clean slab, 2 runs (50 atoms): 6 to 47 s each on 16 vCPUs (AMD EPYC).", "rev-vdW-DF2 single point of a clean slab, with the search for lower states, in the DFT code (50 atoms): 43 s on 16 vCPUs (AMD EPYC).", "rev-vdW-DF2 states of a free atom in the DFT code (1 atoms): 28 s on 8 vCPUs (AMD EPYC).", "rev-vdW-DF2 points that settle a minimum, and its search for lower states, in the DFT code (51 atoms): 189 s on 16 vCPUs (Intel Xeon).", "rev-vdW-DF2 points that settle a saddle, and its search for lower states, in the DFT code (51 atoms): 229 s on 16 vCPUs (Intel Xeon).", "PBEsol scan of a sheet's lattice constant in the DFT code (2 atoms): 5 s on 8 vCPUs (AMD EPYC).", "PBEsol relaxation of a clean slab, 2 runs (50 atoms): 5 to 38 s each on 16 vCPUs (AMD EPYC).", "PBEsol single point of a clean slab, with the search for lower states, in the DFT code (50 atoms): 46 s on 16 vCPUs (AMD EPYC).", "PBEsol states of a free atom in the DFT code (1 atoms): 14 s on 8 vCPUs (AMD EPYC).", "PBEsol points that settle a minimum, and its search for lower states, in the DFT code (51 atoms): 86 s on 16 vCPUs (AMD EPYC).", "PBEsol points that settle a saddle, and its search for lower states, in the DFT code (51 atoms): 163 s on 16 vCPUs (AMD EPYC)."]}